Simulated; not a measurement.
{"formula": "SrSi(PO4)2", "space_group": "C2/m", "property": "band gap", "method": {"name": "HSE06, without phonons or spin–orbit coupling, but for the values that name the coupling", "program": "dft"}, "notes": ["Coordinates of k are in the reciprocal axes of the conventional cell."], "values": {"band_gap_eV": 7.49, "gap_type": "indirect", "valence_top_at": "zone-boundary point k = (1, 0, 0)", "conduction_bottom_at": "Γ", "least_direct_gap_eV": 7.64, "least_direct_gap_at": "Γ", "band_gap_with_spin_orbit_eV": 7.49}, "structure": {"cell": {"a": 7.774, "b": 4.973, "c": 7.264, "beta": 94.26}, "sites": [["Sr", "2a", 0, 0, 0], ["Si", "2c", 0, 0, 0.5], ["P", "4i", 0.3654, 0, 0.7017], ["O", "4i", 0.2199, 0, 0.5502], ["O", "4i", 0.3135, 0, 0.8977], ["O", "8j", 0.0213, 0.2471, 0.3238]], "relaxed_in": "r²SCAN", "starting_structure": "a calculated one from the Open Quantum Materials Database"}, "ground_state": {"method": "r²SCAN", "program": "dft", "energy_above_hull_meV_per_atom": 0, "band_gap_eV": 6.33, "magnetic_order": "none"}, "notes_on_the_results": {"notes": ["Spin–orbit coupling doesn't change the gap in r²SCAN on this structure, and so is taken not to change HSE06's."], "on_the_method": {"known_error": "In our tests on 19 crystals other than halides to which it gave over 6 eV, HSE06 missed the measured gap, mostly an edge of absorption, by 0.65 eV on average, and was usually too narrow."}}, "run_times": {"this_property": ["HSE06 single point with band energies (12 atoms, 48 k-points, bands at 3 k-points): 13 s on 16 vCPUs (AMD EPYC).", "r²SCAN+SOC single point with band energies (12 atoms, 64 k-points, with a search for the band edges over many further k-points): 12 s on 16 vCPUs (AMD EPYC).", "Together these used 6.7 vCPU-minutes.", "Of these, the runs added for a study of the band edges with spin–orbit coupling (methods run: r²SCAN+SOC) used 3.2 vCPU-minutes.", "A calculation may also rest on runs that weren't added for it."]}}